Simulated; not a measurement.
{"formula": "UP2S6", "space_group": "P4_2/m", "property": "effective masses", "method": {"name": "r²SCAN+rVV10 without spin–orbit coupling or phonons, as the bare bands' conductivity masses, averaged over each edge's carriers at 300 K", "program": "The DFT code and BoltzTraP2 26.3.1"}, "notes": ["A carrier's mass is the harmonic mean over directions.", "The distance to the next band is the least at one k-point, among the states within 0.1 eV of the edge.", "A density-of-states mass is that of one band with both spins which would hold as many carriers.", "The moments are held in their order, which a real crystal may have lost at 300 K. Another order, even of nearly the same energy, can halve or double a heavy mass.", "In reality an actinide's 5f bands are much changed by spin–orbit coupling and by correlation, which are left out, so the figures for any edge that is made of them are only a rough guide.", "The remaining notes are on the crystal's structure and ground state.", "A partly filled 5f shell has several states in r²SCAN, and a calculation can end in one that is up to 0.1 eV per atom above the lowest, with another gap and another ranking of the magnetic orders.", "The ground state's moments on uranium are the spins alone, without the orbital moments that spin–orbit coupling brings. The real moments on uranium, and their order, may be quite different, or they may vanish.", "r²SCAN puts the filled 5f levels of uranium too high and the empty ones too low, so the real gap may be much wider than r²SCAN's.", "The ground state's two gaps alone don't show whether spin–orbit coupling has inverted the bands.", "With spin–orbit coupling a gap in r²SCAN+rVV10 is usually too narrow, unless the bands are inverted, so it needn't be nearer the real one than the gap without.", "r²SCAN+rVV10 can choose the wrong magnetic order, or give one to a crystal that really has none."], "caution": "Some of these results are doubtful; see the notes after them.", "values": {"electron_mass_mₑ": 4.1, "electron_masses_by_direction_mₑ": {"in the ab plane": 3.7, "along c": 5.3}, "electron_density_of_states_mass_mₑ": 4.4, "effective_density_of_conduction_states_at_300_K_per_cm3": 2.3e+20, "conduction_bottom_at": "X", "distance_to_the_next_conduction_band_of_its_spin_eV": 0.0, "distance_to_the_conduction_bottom_of_the_other_spin_eV": 0.92, "hole_mass_mₑ": 4.7, "hole_masses_by_direction_mₑ": {"in the ab plane": 10, "along c": 2.3}, "hole_density_of_states_mass_mₑ": 2.8, "effective_density_of_valence_states_at_300_K_per_cm3": 1.2e+20, "valence_top_at": "Γ", "distance_to_the_next_valence_band_of_its_spin_eV": 0.08, "distance_to_the_valence_top_of_the_other_spin_eV": 0.92}, "structure": {"cell": {"a": 6.825, "c": 9.769}, "sites": [["U", "2e", 0, 0, 0.25], ["P", "4j", 0.0597, 0.3467, 0], ["S", "4j", 0.1831, 0.8271, 0], ["S", "8k", 0.218, 0.3203, 0.1731]], "relaxed_in": "r²SCAN+rVV10", "starting_structure": "a calculated one from the Materials Project"}, "ground_state": {"method": "r²SCAN+rVV10", "program": "dft", "energy_above_hull_meV_per_atom": 0, "magnetic_order": "ferromagnetic"}, "notes_on_the_results": {"notes": ["Spin–orbit coupling, which is left out, takes much of r²SCAN+rVV10's gap, so the real masses may be far from these, and even several times lighter.", "The gap of these bands, 0.60 eV, is well under HSE06's, 2.51, so their edges may be other states than the real ones, or have other shapes."], "on_the_method": {"known_error": "We have no test on magnets or on bands as narrow as its electrons' and holes', whose masses depend strongly on the functional, and whose real carriers often hop as small polarons."}}, "run_times": {"this_property": ["r²SCAN+rVV10 single point with band energies, 5 runs (18 atoms, 96 k-points, spin-polarised): from 36 s (bands at 22 k-points) to 88 s (bands at 320 k-points) on 16 vCPUs (AMD EPYC), summing to 5.4 min.", "BoltzTraP2, band interpolation and Boltzmann transport (18 atoms, 9 bands, 327 irreducible k-points): 5 s on 4 vCPUs (AMD EPYC).", "Together these used 87 vCPU-minutes."]}}